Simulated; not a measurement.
{"compound": "C9H27ClSi4", "formula": "C9H27ClSi4", "g_per_mol": 283.1, "smiles": "C[Si](C)(C)[Si](Cl)([Si](C)(C)C)[Si](C)(C)C", "crystal": "The start is a measured structure (at 173 K, Kuzora et al., 2009, doi:10.1039/b911326f; COD 7002656). As it's used here, it's in Pa-3 and is made of molecules, with 8 C9H27ClSi4 in a primitive cell.", "method": "Plane-wave PAW DFT in VASP 6.6.1, at 520 eV, without spin–orbit coupling. rev-vdW-DF2 relaxed the crystal, with its cell and in its starting symmetry unless a mode at Γ proved clearly unstable, and the free molecule. r²SCAN-D4, r²SCAN+rVV10 and, in all but the dearest crystals, PBE0-D4 are single points on those structures. The compound is taken to stay this crystal and to evaporate whole: melting, other crystal forms, the loss of a ligand and decomposition weren't calculated, so a value doesn't show that it can be sublimed. Each molecule is in a cube that keeps it over 9 Å from its images, with a dipole correction. The crystal's k-mesh is 1×1×1 for its energies, in a primitive cell of 15.2×15.2×15.2 Å, and repeats over at least 10.5 Å for its relaxation. PBE0's exact exchange is cut off at 7 Å in both phases. No larger or smaller molecule was tried in the vapour. Its vibrations weren't calculated, so it has no vapour pressure, and the crystal's stability is untested.", "known_errors": ["In a check against measurements, rev-vdW-DF2 met our marks for enthalpies and temperatures, but missed our mark for changes between like compounds. They're mostly halides, carbonyls, cyclopentadienyls and β-diketonates, with no amide or alkoxide. Some vibrations, single points and gases' shapes were redone after its first scores.", "On 69 measured crystals the enthalpy's mean error was 13% in rev-vdW-DF2, 13% in r²SCAN-D4, 19% in r²SCAN+rVV10 and 11% in PBE0-D4, with biases of +8%, +3%, +17% and +3%. Part of that is the measurements', as two of one compound differ by 13% on average, in the 39 that have several. In rev-vdW-DF2 the change between 92 like pairs was off by 14 kJ/mol (81% of its mean size), with the right sign in 40 of the 53 changes of 10 kJ/mol or more.", "On 29, the kelvins at which a measured pressure is reached were off by 8%, 12%, 8% and 12%, in that order of methods, and the pressures by a mean 1.0, 1.6, 1.0 and 1.7 powers of ten. For the 16 metal-organics, hypothetical packings included, log10 of the calculated pressure over the measured one averaged +1.2, +1.9, +0.1 and +2.4, and 9 M(acac)3's entropies of sublimation were 12 to 20% too high, which r²SCAN+rVV10's high enthalpies offset.", "Hypothetical packings were off by 24% in 25 enthalpies and 15% in 6 temperatures, in rev-vdW-DF2. The worst temperature, ZrBr4's, was off by -44%.", "A second DFT program, our DFT code, repeated 44 early crystals' static energies on the same structures. It differed by a mean 1.5% in r²SCAN+rVV10, but was always lower in rev-vdW-DF2: by 4 to 7% for compounds with carbon, and by up to 18% for halides.", "In small crystals, 680 eV (six tested) or finer grids (five) moved the static energies by 0.6% at most. Another 3 Å on the least vacuum and the mesh's least repeat (eleven) moved them by up to 0.3%, or 2% in SbI3. A larger cell for the vibrations moved six crystals' entropies by up to 1.6%, and their lowest optical modes by up to 7%, but in 39 whose first cell had forces of over 0.04 eV/Å it moved the entropy by up to 6%, and in 17 of those a low mode by 10 to 58%. ", "For a random 30 early molecules of over 35 atoms, a longer search of the gas's shapes, from another seed, gained at most 0.6 kJ/mol (0.3% of the static energy). "], "spin": {"net_unpaired_electrons": "0", "about": "No other spin of the crystal's own molecule was calculated."}, "sublimation": [{"change": "C9H27ClSi4, crystal → C9H27ClSi4, gas", "static_energy_kJ_per_mol": {"rev-vdW-DF2": 99.1, "r²SCAN-D4": 84.0, "r²SCAN+rVV10": 94.2, "PBE0-D4": 86.1, "range": "15.1 kJ/mol, 17% of their mean size"}, "enthalpy_at_298_K_kJ_per_mol_guessed_as_2RT_less": {"rev-vdW-DF2": 94.1, "r²SCAN-D4": 79.1, "r²SCAN+rVV10": 89.2, "PBE0-D4": 81.2, "range": "15.0 kJ/mol, 17% of their mean size"}}], "parts_of_the_first_static_energy_kJ_per_mol": {"parting_the_rigid_molecules_in_rev-vdW-DF2": 104.6, "their_relaxing_in_the_gas_in_rev-vdW-DF2": -5.5, "the_D4_term_of_r²SCAN-D4": 59.7, "the_D4_term_of_PBE0-D4": 98.2}, "in_rev-vdW-DF2": {"mean_bonds_Å": {"measured": {"Si–Cl": 2.125, "Si–C": 1.863, "Si–Si": 2.34}, "relaxed_crystal": {"Si–Cl": 2.159, "Si–C": 1.888, "Si–Si": 2.365}, "gas": {"Si–Cl": 2.132, "Si–C": 1.888, "Si–Si": 2.358}}, "crystal": {"density_g_per_cm3": 1.066, "short_contacts_between_molecules_Å": {"H···H": 2.28, "C···H": 2.91, "Cl···H": 2.99}, "space_group": "Pa-3", "hall_symbol": "-P 2ac 2ab 3", "cell_Å_and_degrees": [15.222, 15.222, 15.222, 90.0, 90.0, 90.0], "fractional_sites": "Cl 0.2418 0.2418 0.2418; Si 0.1951 0.1993 0.0138; Si 0.1599 0.1599 0.1599; C 0.1278 0.1283 0.9372; C 0.1704 0.3190 0.9934; C 0.3160 0.1834 0.9920; H 0.0567 0.1362 0.9488; H 0.1439 0.0581 0.9448; H 0.1414 0.1468 0.8684; H 0.1863 0.3345 0.9244; H 0.1011 0.3362 0.0048; H 0.2112 0.3610 0.0359; H 0.3310 0.2057 0.9247; H 0.3370 0.1144 0.9978; H 0.3559 0.2231 0.0375"}, "gas": {"C9H27ClSi4": {"search": "The learned potential OrbMol-v2 relaxed 24 shaken starts, with any groups turned, and no other isomer tried. DFT relaxed the shape that it has in the crystal's start, and the potential's lowest. They ended within 0.3 kJ/mol.", "dipole_D": 2.21, "structure_Å": "Cl 1.410 -1.541 1.311; Si 1.641 0.903 -1.313; Si -0.803 1.258 1.734; Si -1.393 -1.554 -0.937; Si 0.191 -0.209 0.178; C 3.184 1.466 -0.386; C 2.151 -0.248 -2.720; C 0.737 2.402 -2.027; C -2.228 2.164 0.882; C -1.458 0.269 3.199; C 0.458 2.519 2.353; C -0.526 -3.045 -1.698; C -2.714 -2.157 0.270; C -2.210 -0.523 -2.295; H 3.891 1.952 -1.078; H 3.696 0.610 0.079; H 2.939 2.185 0.411; H 2.882 0.251 -3.379; H 2.619 -1.167 -2.333; H 1.288 -0.543 -3.338; H 1.374 2.917 -2.766; H 0.482 3.131 -1.241; H -0.197 2.113 -2.535; H -3.019 1.465 0.566; H -1.888 2.714 -0.010; H -2.684 2.894 1.571; H -0.650 -0.306 3.677; H -1.890 0.945 3.956; H -2.240 -0.443 2.892; H 0.010 3.161 3.129; H 0.812 3.172 1.540; H 1.336 2.020 2.793; H -0.002 -3.630 -0.926; H 0.217 -2.742 -2.452; H -1.260 -3.707 -2.189; H -3.416 -2.839 -0.237; H -2.262 -2.703 1.114; H -3.299 -1.320 0.683; H -2.991 -1.111 -2.804; H -1.479 -0.209 -3.057; H -2.685 0.385 -1.890"}}}, "run_times": ["r²SCAN single point on a molecule, to choose its spin, in VASP (41 atoms): 45 s on 16 vCPUs (AMD EPYC).", "rev-vdW-DF2 relaxation of a crystal and its cell in VASP (328 atoms): 1,229 s on 32 vCPUs (AMD EPYC).", "single points on a crystal, up to r²SCAN+rVV10, in VASP (328 atoms): 783 s on 32 vCPUs (AMD EPYC).", "single points on a crystal, up to PBE0, in VASP (328 atoms): 1,597 s on 32 vCPUs (AMD EPYC).", "rev-vdW-DF2 single point on a molecule in its crystal's shape, in VASP (41 atoms): 78 s on 16 vCPUs (AMD EPYC).", "a search of a molecule's shapes, with the learned potential OrbMol-v2 (41 atoms): 56 s on 8 vCPUs (Intel Xeon).", "rev-vdW-DF2 relaxation of a molecule in VASP, 2 runs (41 atoms): 509 to 511 s each on 16 vCPUs (AMD EPYC, Intel Xeon).", "single points on a molecule, up to r²SCAN+rVV10, in VASP (41 atoms): 367 s on 16 vCPUs (AMD EPYC).", "single points on a molecule, up to PBE0, in VASP (41 atoms): 217 s on 16 vCPUs (AMD EPYC)."]}